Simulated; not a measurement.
{"formula": "TiV8W3", "space_group": "P3m1", "property": "plasma frequency and Fermi velocity", "method": {"name": "r²SCAN", "program": "The DFT code and BoltzTraP2 26.3.1", "known_error": "In our tests on 28 metals, its plasma frequencies missed the measured ones by 13% in the median and were mostly too high, most of all in the magnets Fe and FeSn, at 1.7 and 2.6 times the measured."}, "notes": ["BoltzTraP2 interpolated the bands from 147 irreducible k-points. The sums over the Fermi surface are at 300 K, without spin–orbit coupling. The plasma frequency is Drude's, unscreened. All electrons are taken to have one mean free path λ, which isn't calculated. Correlations that make electrons heavier are left out."], "structure": {"cell": {"a": 4.956, "c": 8.001}, "sites": [["Ti", "1a", 0, 0, 0], ["V", "1b", "1/3", "2/3", 0.0621], ["V", "1b", "1/3", "2/3", 0.5623], ["V", "3d", 0.164, 0.836, 0.3142], ["V", "3d", 0.5028, 0.4972, 0.811], ["W", "1a", 0, 0, 0.6222], ["W", "1c", "2/3", "1/3", 0.1242], ["W", "1c", "2/3", "1/3", 0.5016]], "relaxed_in": "r²SCAN", "starting_structure": "a calculated one from the Alexandria database"}, "values": {"plasma_frequency_eV": 3.17, "rms_fermi_velocity_1e5_m_per_s": 3.21, "resistivity_times_mean_free_path_1e-16_ohm_m2": 16.3, "lowest_plasma_frequency_eV": 2.22, "highest_plasma_frequency_eV": 3.56, "resistivity_times_mean_free_path_along_best_axis_1e-16_ohm_m2": 13.2, "resistivity_times_mean_free_path_along_worst_axis_1e-16_ohm_m2": 30.0}, "ground_state": {"method": "r²SCAN", "program": "dft", "energy_above_hull_meV_per_atom": 7, "magnetic_order": "none"}, "notes_on_the_results": {"notes": ["The plasma frequency is 3.56 eV in the ab plane and 2.22 along c, with a root mean square of 3.17. On their own k-mesh, these sums have 0.53 states per eV and atom at the Fermi level.", "The resistivity times λ is 13.2 × 10⁻¹⁶ Ω m² in the ab plane and 30.0 along c, with a harmonic mean of 16.3."]}, "run_times": {"this_property": ["r²SCAN single point with band energies (12 atoms, 320 k-points, bands at 54 k-points): 41 s on 4 vCPUs (AMD EPYC).", "r²SCAN single point with band energies, 2 runs (12 atoms, 320 k-points): 17 s (bands at 147 k-points) and 35 s (bands at 320 k-points) on 16 vCPUs (AMD EPYC).", "BoltzTraP2, band interpolation and Boltzmann transport, 2 runs (12 atoms): 4 s (8 bands, 54 irreducible k-points) and 4 s (9 bands, 147 irreducible k-points) on 4 vCPUs (AMD EPYC).", "Together these used 17 vCPU-minutes."]}}